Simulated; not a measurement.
{"film": "amorphous In–Ga–Zn oxide (In:Ga:Zn = 1:2:1)", "defect": "one added H", "method": "Plane-wave PAW DFT in VASP 6.6.1, with the potentials In_d, Ga_d_GW, Zn, O and H, at 450 eV, in a periodic amorphous cell of about 72 metal atoms, made self-consistent at the one k-point (¼, ¼, ¼). Each run begins with a rough one in PBEsol, which in a charged cell gives a BRMIX warning, as it starts from neutral atoms. Every run is a single point at a structure that r²SCAN relaxed in our DFT code, in a cell that a learned potential had quenched. A defect's structure is a minimum from a search about one site. It needn't be the lowest there, nor its charge the stable one. The cell has one defect for about 100 O, and a uniform background cancels any charge. Its O are matched to the perfect film's by the least movement, which also names any vacant site, and a distance from the defect is from the nearest of that site and its H. r²SCAN and LAK are meta-GGAs, and HSE06 is a screened hybrid. A shift is a core electron's binding energy, as XPS sees it, less its element's mean in the perfect cell. An initial-state shift has no hole, and is that of the depth of r²SCAN's 1s level, for the metals too. A shift with the hole comes from the cost in total energy of taking an electron from one atom's O 1s, In 3d, Ga 2p or Zn 2p shell and out of the cell, while the valence electrons relax, without spin, and the atoms and the other core electrons are held. That cost less the 1s level's depth is set against its mean over eight O, or two atoms of that metal, drawn at random from the perfect cell, and the difference is added to the initial-state shift. A defect's cell is aligned with the perfect one on the levels of the half of the atoms that lie furthest from the defect. The atoms described are any hydroxyl's O, the nearest metal to any H on metal and, where electrons are trapped, the nearby metal or pair of metals whose spheres gain most s electrons in r²SCAN. Beside an H, those must also match the metals that hold the electrons in our DFT code. If that leaves no O or no metal, the most changed one is added, which is that within 4 Å whose 1s level the defect moves most, up or down. In, Ga and Zn count as bonded to O within 2.65, 2.35 and 2.5 Å, and to H within 2.45, 2.2 and 2.25, and H to O within 1.3.", "film's_making": "The film is modelled by 8 cubic, periodic and stoichiometric cells of 171 atoms, with no surface and no hydrogen of their own. A learned potential cooled each from a melt, at 10 K/ps from 1,900 to 700 K, at no pressure. r²SCAN relaxed the cells to zero pressure, though a cube keeps a shear stress of about 1 GPa, and aged them: it put a vacancy (neutral, and +2) or a proton at each O, or a hydride beside each metal atom, relaxed, undid that and relaxed again, and kept any form that was over 0.04 eV lower with no O–O or metal–metal bond. A wider search can still find lower ones. A sputtered or ALD film isn't made so, and its structure may differ.", "known_errors": "An initial-state shift can have the wrong sign beside a defect: in our first 450 or so defects, r²SCAN's hole added 0.4 to 1.0 eV at a hydroxyl, and took 0.3 to 1.0 eV from a metal with trapped electrons, 0.2 ± 0.1 from a hydride's metal and 0.1 ± 0.2 from an O beside a vacancy. Beside a charged defect that was alone, with no free carriers, the shifts would be roughly 0.2 eV higher for each positive charge and lower for each negative one, which can be 100% of them, and that isn't added. The few drawn atoms leave the zero of the shifts with a hole unsure by about 0.04 eV, or 8% of a shift of 0.5 eV. In five defects' cells, a cutoff of 600 eV or four k-points moved r²SCAN's shifts by at most 0.01 eV, or 2% of their mean size. Between gases, such shifts were within about 5% of those of PySCF with all electrons, though each metal had only two or three gases. No larger cell was tried, and no second code has repeated a film.", "lab_check": "Against hydroxyls' measured O 1s shifts in eight crystalline hydroxides and oxyhydroxides, r²SCAN's were 14% (0.16 eV) off on average, mostly too small, which passes our bar of 25%. LAK's and HSE06's were 12% off. In amorphous InGaZnO₄, ZnGa₂O₄ and ZnAl₂O₄, seven separations of O 1s from a metal's line, less the same in that metal's own oxide, were 92% (0.23 eV) off in r²SCAN, which misses that bar, though the sources themselves scatter by 0.1 to 0.3 eV. The shifts of metal–metal bonds in GaSe and InSe had the right sign and were 33% too small, but are too few for a test. No shift at a vacancy or a hydride was checked.", "series": "XPS shifts: added H atoms in amorphous In–Ga–Zn oxide (In:Ga:Zn = 1:2:1)", "cell": {"name": "cell 6, site 138", "atoms_with_no_defect": "In18 Ga36 Zn18 O99", "side_Å": 13.02, "film's_density_g/cm³": 5.66}, "charge": "−1", "hydrogen_is": "a hydroxyl", "atoms_within_4_Å_of_the_defect_or_described_below,_by_their_numbers_in_this_cell,_xyz_in_Å": "H 171: 0.00 0.00 0.00; O 73: -0.89 0.32 -0.31; O 116: 1.38 -0.86 0.40; In 16: -0.73 2.51 -0.26; In 12: -1.72 -1.36 -1.46; O 135: 0.41 -1.77 -1.96; Ga 34: 0.82 -2.53 -0.27; Ga 26: -2.51 0.24 1.31; O 137: 0.78 2.47 1.21; O 89: 2.43 1.37 -1.00; O 159: -0.88 -2.83 0.25; Ga 44: 1.88 -0.82 2.18; O 138: -1.77 1.90 1.64; In 4: 2.69 -0.68 -1.38; O 158: 0.59 0.24 3.11; Ga 24: 2.43 1.94 0.76; Ga 51: -0.19 1.87 2.67; O 111: -3.21 -0.84 -0.05; O 136: -2.17 -1.12 2.51; Zn 66: -0.96 -2.60 2.19; O 120: 3.06 0.71 1.93; O 91: -0.76 2.91 -2.26; O 125: 0.87 -2.39 2.85; O 145: -2.74 -0.20 -2.83; Zn 63: -1.74 1.56 -3.18; Zn 55: 3.39 -2.92 -2.59", "about_this_form": ["Its H is bonded as at charge +1, and metals nearby trap the two further electrons. Except in Ga-rich films with no In, such forms nearly always lie over their site's form at +1 in HSE06, even with the Fermi level at the conduction edge.", "The film doesn't go back once this defect is undone, so its changes include a lasting rearrangement."], "atoms": [{"line": "O 1s of atom 73", "is": "a hydroxyl's O", "neighbours_(and_how_many_O_each_metal_has)": "In at 2.20 Å (5 O), In at 2.20 Å (6 O), Ga at 2.29 Å (5 O); H at 0.994 Å", "from_the_defect_Å": 0.99, "in_the_perfect_film": "In at 2.07 Å (5 O), In at 2.09 Å (6 O), In at 2.12 Å (6 O)", "moved_from_there_Å": 0.52, "initial-state_shift_in_r²SCAN_eV": 0.39, "of_which_the_change_from_the_perfect_film_eV": 1.31, "shift_with_the_hole_eV": {"r²SCAN": 0.82, "LAK": 0.95, "HSE06": 0.82}}, {"line": "In 3d of atom 4", "is": "a metal with a share of the trapped electrons", "neighbours": "O at 2.11, 2.22 and 2.59 Å; nearest metal Zn at 2.64 Å", "from_the_defect_Å": 3.1, "in_the_perfect_film": "O at 2.08, 2.08, 2.09, 2.21, 2.33 and 2.34 Å; nearest metal In at 3.05 Å", "moved_from_there_Å": 2.71, "s_electrons_gained_in_r²SCAN": 0.31, "initial-state_shift_in_r²SCAN_eV": 0.76, "of_which_the_change_from_the_perfect_film_eV": 1.07, "shift_with_the_hole_eV": {"r²SCAN": 0.35, "LAK": 0.38, "HSE06": 0.34}}, {"line": "Zn 2p of atom 55", "is": "a metal with a share of the trapped electrons", "neighbours": "O at 1.95, 1.97 and 2.00 Å; nearest metal In at 2.64 Å", "from_the_defect_Å": 5.17, "in_the_perfect_film": "O at 1.98, 1.98, 2.00 and 2.01 Å; nearest metal Ga at 2.79 Å", "moved_from_there_Å": 0.31, "s_electrons_gained_in_r²SCAN": 0.05, "initial-state_shift_in_r²SCAN_eV": 0.67, "of_which_the_change_from_the_perfect_film_eV": 0.64, "shift_with_the_hole_eV": {"r²SCAN": 0.09, "LAK": 0.08, "HSE06": 0.07}}], "other_atoms_within_4_Å": {"columns": "the atom (and its neighbours), its distance from the defect in Å, its initial-state shift in r²SCAN, and the change in that from the perfect film, in eV", "rows": ["O 116 (InGa2, was Ga3) 1.67 0.06 0.76", "In 16 (5 O) 2.63 -0.07 0.26", "In 12 (6 O) 2.63 -0.49 0.16", "O 135 (In2Ga2) 2.67 0.25 -0.10", "Ga 34 (4 O) 2.68 0.32 0.54", "Ga 26 (5 O, was 4 O) 2.84 0.06 0.11", "O 137 (InGa2) 2.86 0.16 0.56", "O 89 (InGa2) 2.96 0.49 0.66", "O 159 (In2GaZn) 2.98 0.02 0.21", "Ga 44 (5 O) 2.99 0.04 0.54", "O 138 (InGa2) 3.06 0.01 0.02", "O 158 (InGa2) 3.17 0.14 0.23", "Ga 24 (4 O, was 5 O) 3.20 0.17 0.51", "Ga 51 (4 O) 3.27 -0.10 0.20", "O 111 (InGa2) 3.32 -0.28 -0.12", "O 136 (GaZn2) 3.50 -0.13 0.10", "Zn 66 (4 O) 3.54 0.00 0.20", "O 120 (Ga3) 3.69 0.44 0.69", "O 91 (In2Zn, was In3Zn) 3.76 -0.59 -0.16", "O 125 (InGa2Zn, was Ga2Zn) 3.82 0.03 0.16", "O 145 (InGaZn) 3.94 -0.52 0.17", "Zn 63 (4 O) 3.95 -0.39 -0.63"]}, "initial-state_shifts_in_r²SCAN_of_the_cell's_98_O_other_than_a_hydroxyl's": {"mean_change_from_the_perfect_film_of_the_13_within_4_Å_eV": 0.24, "greatest_eV": {"here": 1.34, "at_the_same_sites_in_the_perfect_film": 1.08}, "number_over_+0.8_eV": {"here": 4, "at_the_same_sites_in_the_perfect_film": 3}}, "rough_addition_to_the_shifts_beside_the_defect_if_it_were_alone,_with_no_background_or_free_carriers,_as_a_point_charge_in_the_film's_calculated_static_permittivity_eV": -0.22, "mean_seconds_for_one_hole_on_16_vCPUs,_with_the_last_two_starting_from_r²SCAN's_orbitals": {"the start in PBEsol": 271, "r²SCAN": 471, "LAK": 487, "HSE06": 3257}, "run_times": ["r²SCAN ground state, with core levels and field gradients, in VASP, 2 runs (171 to 172 atoms): 884 to 1,251 s each on 16 vCPUs (AMD EPYC).", "single points with a core hole in r²SCAN, then LAK, then HSE06, in VASP, 3 runs (172 atoms): 3,238 to 5,459 s each on 16 vCPUs (AMD EPYC, Intel Xeon).", "LAK ground state, with core levels and field gradients, in VASP (172 atoms): 904 s on 16 vCPUs (Intel Xeon).", "HSE06 ground state, with core levels and field gradients, in VASP (172 atoms): 6,091 s on 16 vCPUs (Intel Xeon)."]}